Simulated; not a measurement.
{"formula": "Ba4HfTi3O12", "space_group": "I4mm", "property": "lattice thermal conductivity", "of": {"temperature_K": 300}, "method": {"name": "harmonic phonons by finite displacements in r²SCAN", "program": "Our DFT code for the forces and phonopy 4.13 for the interpolation, with our own scripts for the force constants and sums", "known_error": "In our tests of r²SCAN, 11 of 136 crystals with a measured structure had an imaginary mode, and in 7 crystals whose lowest mode was at 20i to 73i cm⁻¹, VASP's lay within 9 cm⁻¹ of it."}, "notes": ["The values leave out spin–orbit coupling.", "The remaining notes are on the crystal's structure and ground state.", "The gap in r²SCAN is typically 20 to 30% too narrow, by our tests."], "structure": {"cell": {"a": 8.061, "c": 8.185}, "sites": [["Ba", "8c", 0.2493, 0.2493, 0], ["Hf", "2a", 0, 0, 0.2527], ["Ti", "2a", 0, 0, 0.7507], ["Ti", "4b", 0, 0.5, 0.2377], ["O", "2a", 0, 0, 0.0001], ["O", "2a", 0, 0, 0.5129], ["O", "4b", 0, 0.5, 0.0154], ["O", "8d", 0.2496, 0, 0.7557], ["O", "8d", 0.2574, 0, 0.2584]], "relaxed_in": "r²SCAN", "starting_structure": "an ordered model of a disordered alloy, made by putting other elements into a structure from the Materials Project or the Crystallography Open Database and relaxing it with the learned potential PET-OMat"}, "values": {"conductivity_W_per_m_K": null}, "ground_state": {"method": "r²SCAN", "program": "our DFT code", "energy_above_hull_meV_per_atom": 8, "magnetic_order": "none"}, "notes_on_the_results": {"notes": ["No conductivity was calculated, since the Boltzmann equation needs every phonon to be real.", "There are imaginary modes at 3 of the 4 wavevectors that were calculated. The lowest calculated mode is 229i cm⁻¹ at Γ. It has 58% of its kinetic energy on Ti and 42% on O, and moves the atoms mostly perpendicular to c. So the crystal would distort at 0 K, unless zero-point motion prevents it. Heat can make such a structure stable, which harmonic phonons can't show."]}, "run_times": {"this_property": ["Our DFT code, r²SCAN single point (20 atoms, 4×4×4 k-mesh): 28 s on 4 vCPUs (AMD EPYC).", "Our DFT code, r²SCAN single point, 90 runs: from 9 s (20 atoms, 4×4×4 k-mesh) to 34 s (40 atoms, 32 k-points) on 16 vCPUs (AMD EPYC), summing to 31 min.", "Our DFT code, r²SCAN DFPT permittivity and Born charges with their ground state (20 atoms, 4×4×4 k-mesh, 4×4×4 k-mesh for the density and further k-points of its own for the field's response): 16 s on 16 vCPUs (AMD EPYC).", "phonopy, phonon spectrum and thermal properties from given force constants (20 atoms): 4 s on 4 vCPUs (AMD EPYC).", "phonopy, phonon density of states from given force constants (20 atoms): 2 s on 4 vCPUs (AMD EPYC).", "Together these used 8.4 vCPU-hours."]}}